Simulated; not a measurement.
{"molecule": "Rh(SiH3)(CO)2", "what": "The cross section and rate for the ionisation of dicarbonyl(silyl)rhodium by electrons, with its polarisability, in the gas", "formula": "C2H3O2RhSi", "ligands": {"SiH3": "silyl", "CO": "carbonyl"}, "about": "Each species is calculated as one molecule in vacuum, in its lowest form found. Molecules are chosen to fill series, and some have never been made.", "series": ["The ions of M(SiH3)(CO)2, in the gas", "The ions of Rh(CO)2X, in the gas", "The ions of Rh(SiH3)(CO)ₙ, in the gas"], "method": {"structure": "The lowest form found of the neutral, a singlet, from starts that the learned potential OrbMol-v2 proposed. It was relaxed in ωB97X-D3(BJ), in PySCF.", "cross_section": "The binary-encounter-Bethe (BEB) model of Kim and Rudd (Phys. Rev. A 50, 3954), a formula with no fitted constant, on the binding and kinetic energies of Hartree–Fock orbitals from PySCF 2.15.1. Those are in def2-TZVP. The level with the largest share (83%) of the orbital that ωB97X-D3(BJ)'s ion lacks is moved to ωB97M-V's vertical ionisation energy, as is any that lies above that, and the others keep Hartree–Fock's energies, which are often too deep. The rates depend strongly on those levels, so they're rougher than the peak. It's the total over all the ions that a collision gives, but leaves out excitation followed by autoionisation. Orbitals of like energies are listed together. Atoms beyond Ne have that basis uncontracted, and SBKJC core potentials, after Huo and Kim (Chem. Phys. Lett. 319, 576). Ionisation from those cores is left out.", "on_G₀W₀'s_levels": "The same sum, on ωB97X-D3(BJ)'s orbitals in that basis, with their binding energies from PySCF's G₀W₀ (density-fitted, by analytic continuation), and with no level moved. Each estimates a band of the photoelectron spectrum, without spin–orbit coupling, though beyond about 20 eV a real band often breaks up into satellites. Levels that DFT puts deeper than 40 eV only keep DFT's energies, and are marked so. A level's make-up is Löwdin's, in the free atoms' orbitals.", "dipole_and_polarisability": "ωB97M-V without its VV10 term, in PySCF, with all electrons in x2c-TZVPPall and diffuse functions. The polarisability is the electronic part alone, from the dipole in small static fields."}, "checks_against_measurements": ["On 1 measured peak cross section of a transition metal's compound, BEB on Hartree–Fock's levels is off by 0.30 Å² (2.0%), but that is too few to judge. BEB on G₀W₀'s levels is off by 9.7%.", "The rates, and the cross sections away from the peak, aren't checked.", "On 23 measured first photoelectron bands of transition metals' compounds (mostly closed shells), G₀W₀ is off by a mean of 0.25 eV (2.6%) and at most 0.7 eV, which passes the limit of 5% that was set beforehand. Their deeper levels aren't checked.", "On 16 measured polarisabilities (of hydrides, halides, three metallocenes and OsO4), ωB97M-V is off by a mean of 0.31 Å³ (3.6%), which passes the limit of 6% that was set beforehand, as do its trends. It had no case like this one, so this counts as unchecked."], "vertical_ionisation_energy_eV": {"ωB97M-V": 8.04, "PBE0-D3(BJ)": 8.12, "r²SCAN-D4": 8.24, "B2GP-PLYP-D3(BJ)": 8.35, "CCSD(T)": 8.23}, "Hartree–Fock_orbitals_[binding_eV,kinetic_eV,electrons]": [[9.1, 47.4, 2, "moved to the ionisation energy"], [10.6, 65.8, 2], [10.9, 67.3, 2], [11.2, 52.6, 2], [11.4, 59.4, 2], [12.7, 24.5, 2], [12.9, 20.0, 2], [16.8, 49.7, 2], [17.8, 50.3, 4], [18.0, 52.2, 4], [18.8, 32.6, 2], [19.6, 36.7, 2], [22.2, 71.3, 2], [22.7, 64.7, 2], [41.6, 78.0, 4], [63.7, 64.5, 6], [101.1, 43.1, 2], [310.1, 436.2, 4], [562.6, 794.4, 4]], "BEB_cross_section_Å²": {"10 eV": 0.341, "12 eV": 0.952, "15 eV": 2.61, "20 eV": 5.38, "30 eV": 10.0, "50 eV": 13.8, "70 eV": 14.8, "100 eV": 14.7, "200 eV": 12.1, "500 eV": 7.33, "1000 eV": 4.5}, "its_peak": {"eV": 80, "Å²": 14.9}, "BEB_rate_coefficient_for_Maxwellian_electrons_m³_per_s": {"kT = 2 eV": {"value": 5.5e-16, "with_the_methods'_highest_and_lowest_ionisation_energies": [4.8e-16, 5.5e-16]}, "kT = 3 eV": {"value": 3.7e-15, "with_the_methods'_highest_and_lowest_ionisation_energies": [3.4e-15, 3.7e-15]}, "kT = 5 eV": {"value": 2.1e-14, "with_the_methods'_highest_and_lowest_ionisation_energies": [2e-14, 2.1e-14]}, "kT = 10 eV": {"value": 1e-13, "with_the_methods'_highest_and_lowest_ionisation_energies": [1e-13, 1e-13]}}, "on_G₀W₀'s_levels": {"G₀W₀_levels_[binding_eV,kinetic_eV,electrons,make-up]": [[8.0, 58.1, 2, "73% Rh 4d"], [8.6, 66.9, 2, "90% Rh 4d"], [9.3, 66.9, 2, "82% Rh 4d"], [9.8, 61.3, 2, "73% Rh 4d"], [10.4, 44.3, 2, "53% Rh 4d, 29% Si 3p"], [12.0, 23.1, 2, "49% H 1s, 28% Si 3p"], [12.2, 17.7, 2, "51% H 1s, 38% Si 3p"], [14.8, 50.4, 2, "37% C 2s, 29% C 2p"], [16.4, 52.4, 8, "63% O 2p, 28% C 2p"], [16.7, 53.5, 2, "33% O 2p, 20% Rh 4d"], [17.7, 21.8, 2, "38% Si 3s, 30% H 1s"], [19.3, 71.5, 2, "57% O 2p, 21% O 2s"], [19.6, 59.1, 2, "31% O 2p, 27% C 2s"], [35.4, 79.2, 4, "57% O 2s"], [55.9, 65.2, 4, "100% Rh 4p", "DFT's"], [56.8, 64.6, 2, "97% Rh 4p", "DFT's"], [89.5, 43.8, 2, "96% Rh 4s", "DFT's"], [283.5, 435.4, 4, "99% C 1s", "DFT's"], [525.8, 793.7, 4, "100% O 1s", "DFT's"]], "BEB_cross_section_Å²": {"8 eV": 0.000688, "10 eV": 0.535, "12 eV": 1.59, "15 eV": 3.68, "20 eV": 7.22, "30 eV": 12.4, "50 eV": 16.5, "70 eV": 17.4, "100 eV": 17.1, "200 eV": 13.9, "500 eV": 8.33, "1000 eV": 5.1}, "its_peak": {"eV": 76, "Å²": 17.5}, "BEB_rate_coefficient_for_Maxwellian_electrons_m³_per_s": {"kT = 2 eV": 8.2e-16, "kT = 3 eV": 5.3e-15, "kT = 5 eV": 2.9e-14, "kT = 10 eV": 1.3e-13}, "agreement": "Its first level, at 8.00 eV, is 1% below ωB97M-V's vertical ionisation energy without its spin–orbit shift. Its peak is 17% above that on Hartree–Fock's levels, and its rate at kT = 3 eV is 44% above theirs."}, "in_ωB97M-V": {"dipole_moment_D": 2.31, "mean_polarisability_Å³": 14.4}, "atoms_in_ωB97X-D3(BJ)_Å": "Rh 0.000 0.000 0.000; Si -0.098 1.580 -1.653; H -1.257 1.338 -2.556; H 1.127 1.536 -2.499; H -0.226 2.974 -1.150; C 0.107 -1.195 -1.497; O 0.159 -1.847 -2.422; C -0.159 1.492 1.190; O -0.259 2.405 1.854", "run_times": ["ωB97X-D3(BJ) relaxations of a neutral species, with its vibrations, and its single points in four functionals and with spin–orbit coupling, and its ions at that structure, its Hartree–Fock orbitals and its dipole in small fields, in PySCF (9 atoms): 764 s on 8 vCPUs (AMD EPYC).", "ωB97X-D3(BJ) single points of a neutral and its cation, with the neutral's Hartree–Fock orbitals and G0W0 levels, in PySCF (9 atoms): 97 s on 4 vCPUs (AMD EPYC)."]}